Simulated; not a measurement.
{"formula": "Li3Al3SiO8", "space_group": "R-3m", "property": "refractive index and optical absorption", "method": {"name": "r²SCAN by independent particles, moved to HSE06's gap, without excitons, local fields, phonons or spin–orbit coupling", "program": "dft", "known_error": "In our tests on 54 crystals with direct gaps over 1.2 eV, it missed the refractive index measured below the gap by 3% on average, while Abbe numbers were about a quarter too high, and absorption near the edge was often only half the measured."}, "notes": ["The onsets share the error of HSE06's gap. In our tests on 19 crystals other than halides to which it gave over 6 eV, HSE06 missed the measured gap, mostly an edge of absorption, by 0.65 eV on average, and was usually too narrow.", "The remaining notes are on the crystal's structure and ground state.", "The gap in r²SCAN is typically 20 to 30% too narrow, by our tests."], "values": {"refractive_index_at_long_wavelengths": 1.66, "electronic_permittivity": 2.75, "refractive_index_at_589_nm": 1.67, "refractive_index_at_589_nm_by_polarisation": {"across c": 1.68, "along c": 1.65}, "birefringence_at_long_wavelengths": 0.031, "birefringence_at_589_nm": 0.032, "abbe_number": 93, "onset_of_direct_absorption_at_1_per_μm_eV": 8.47, "onset_above_band_gap_eV": 0.22, "onset_of_direct_absorption_at_10_per_μm_eV": 8.81, "direct_absorption_at_589_nm_per_μm": 0, "efficiency_of_an_ideal_solar_cell_0.5_μm_thick_by_direct_absorption_percent": 0.0}, "structure": {"cell": {"a": 5.541, "c": 14.264}, "sites": [["Li", "9d", 0.5, 0, 0.5], ["Al", "9e", 0.5, 0, 0], ["Si", "3a", 0, 0, 0], ["O", "6c", 0, 0, 0.2634], ["O", "18h", 0.1571, 0.8429, 0.0684]], "relaxed_in": "r²SCAN", "starting_structure": "a calculated one from the Alexandria database"}, "ground_state": {"method": "r²SCAN", "program": "dft", "energy_above_hull_meV_per_atom": 57, "magnetic_order": "none"}, "notes_on_the_results": {"notes": ["Every transition is moved up by 1.00 eV, which makes the least direct gap 8.47 eV, as in HSE06. The band gap in HSE06 is 8.25 eV, and without phonons nothing is absorbed between the two.", "The transition across r²SCAN's least direct gap, at Γ, is allowed: its Kane energy 2|p|²/m is 11.58 eV, as a mean over polarisations (13 across c and 9.4 along c). That is summed over the 3 transitions within about 0.03 eV of the lowest.", "Up to 15 eV, the mean ε₂, smoothed by 0.1 eV, has peaks of 3.2 at 13.4 eV and 3.9 at 14.3 eV."]}, "run_times": {"this_property": ["HSE06 single point with band energies (15 atoms, 50 k-points, bands at 2 k-points): 11 s on 16 vCPUs (Intel Xeon).", "r²SCAN single point with independent-particle optics (15 atoms, 5×5×5 k-mesh, 73 bands, k·p interpolation between the k-points): 20 s on 4 vCPUs (Intel Xeon).", "r²SCAN single point with independent-particle optics (15 atoms, 5×5×5 k-mesh, 1 k-point for the optics, 27 empty bands): 6 s on 4 vCPUs (Intel Xeon).", "Together these used 4.7 vCPU-minutes."]}}